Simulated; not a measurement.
{"title": "A matched pair for the selective deposition of Mo: MoCl₅, with phenol as the inhibitor, on W(110) and on Si₃N₄", "precursor": "MoCl₅ [molybdenum pentachloride]", "inhibitor": "phenol", "series": ["Selective deposition: MoCl₅ [molybdenum pentachloride], after each inhibitor, on two surfaces. The first is bare W(110), and the second is amorphous Si₃N₄ with 4.3 NH₂ and 4.3 NH per nm²"], "method": "Plane-wave PAW DFT, on periodic slabs. Learned potentials quenched any glass and proposed the poses and paths, and r²SCAN+rVV10 refined the lowest, so it gives the structures, bond lengths and charges. The other functionals' energies are single points on those structures, with hybrids only where the slab has a gap. A lower pose or path may exist, and only a few sorts of first reaction were searched. On a layer those were up to three sorts at what is left of the surface, and one attack on the inhibitor.", "known_errors": "Such calculations failed our test of whether they predict a measured selectivity. A kinetic rule, which we fixed beforehand, turned their energies into a call of growth on one surface, on the other, or with no selectivity. It was right for 22 of 50 published cases (44%), where always saying “no selectivity” is right for 25. Of the 25 selective cases it got 6 and had 3 backwards, and it called 9 of the other 25 selective. Where all the functionals agreed it was right for 19 of 38. On 24 further cases it got 11, as does that same guess. This tests the slabs, the energies and that rule together, and says nothing of any one energy's accuracy. The simpler comparisons of rates that are given here weren't tested themselves, and neither they nor the methods' agreement should be read as a forecast of whether or where a film grows. Each surface is one small, ideal patch, which is taken to stay as it is. A rate is that of the most reactive site that was found, however scarce, so a face with few such sites can seem as reactive as one with many. Steps, grain boundaries, dirt, later reactions, the precursor's decomposition in the gas and the growth of nuclei are left out, so a ratio of first steps' rates isn't a film's selectivity. This method's transition states missed our check against measurements: r²SCAN+rVV10 put 18 of 19, mostly of small molecules on silicon and metals, lower against the gas than experiments do, and was off by 0.38 eV on average (76% of their mean size, or 3.7 decades in a rate at 250 °C), and rev-vdW-DF2 by 0.30 eV (59%). A second check judged r²SCAN+rVV10's mean errors by pass marks that we fixed beforehand. Its measurements are mostly of small molecules, and its desorptions mostly of weakly bound ones, near 200 K. The 55 free-energy barriers to desorption from metals were 22% off, mostly too high, which passes, but is no better than guessing one value for all (rev-vdW-DF2 was 30% off, mostly too low, and misses). Without Au and Ag r²SCAN+rVV10's error is 32%, which would miss. The 31 on bare oxides and graphite were 18% off, which passes (rev-vdW-DF2 was 29% off, and misses). The 20 prefactors of desorption were 1.5 decades off, mostly too high, which only just passes, but is no better than guessing one value for all. The 16 free-energy barriers to a first reaction on metals were 26% off, mostly too low, which misses (rev-vdW-DF2 was 26% off, mostly too low, and misses). The 14 free-energy barriers to a layer's decomposition on metals were 51% off, mostly too high, which misses, and is no better than guessing one value for all (rev-vdW-DF2 was 50% off, and misses). The worst was four times too high, in a perfect layer that left its fragments no free site, and 3 more layers gave no value. The 10 chances that a precursor reacts at a collision were 4.2 decades off, too high in 8, which misses, and is no better than guessing one value for all (rev-vdW-DF2 was 4.0 decades off, too high in 8, and misses). About half of those references are our estimates from the dose that saturates a face, whereas the calculation is for its best site. The 12 chances that H₂ or CH₄ reacts at a collision with a metal were 1.6 decades off, too high in 12, which passes (rev-vdW-DF2 was 1.0 decades off, too high in 10, and passes). The 43 full layers' densities were 27% off, which misses. On metals the outcome was right for 42 of 43 molecules that react on heating, and 18 of 27 that leave whole, which misses. Another 5 of its slowest cases hadn't ended. No rate was checked for a precursor of Mo, Ru or Hf, on a native oxide, or for any precursor on a layer. The Si₃N₄ slab isn't in its lowest form. The values here count from the slab as it was prepared, unless they say otherwise.", "definitions": "Energies are electronic ones, in eV, with no zero-point term. A binding energy, a top and a reaction energy count from the surface and the molecule apart, and are negative where they lie lower. A reaction's top is its highest saddle, or what stands in for one, and its products may lie higher still. Its barrier is that top above the whole molecule's bound state, as it's given. No barrier was searched between that state and the gas or a path's start, so the desorption barrier is taken as the binding's size. A reaction's values are those of the site where its path was followed, and its product may lie lower at another. A table of the fastest reaction's rates takes each method's own fastest at each temperature. But on a layer each reaction's way in from the gas was followed too, and gives the top where it's the harder step. A star marks what is bound to the surface, and ·H a molecule or ligand that has taken up a hydrogen.", "rates": {"about": "Rates are by transition-state theory, from each named method's energies on r²SCAN+rVV10's structures, with a value for each temperature. The spread is the range of the methods' logarithms. rev-vdW-DF2 and optB88-vdW are close kin, so their agreement shows little. Gases are ideal, with their translation, rigid rotation, symmetry number and spin. Calculated vibrations are r²SCAN+rVV10's harmonic ones, of the whole molecule and of the surface's light atoms that it engages. A small imaginary one counts as real, and any under 50 cm⁻¹ is raised to that. Vibrations from the clean face are r²SCAN+rVV10's harmonic ones for the same sort of state without the inhibitor, so they leave out any entropy that crowding takes. Estimated vibrations come from a rule of ours, which turns a gas's rigid motions into soft vibrations and is fitted to calculated ones, so their prefactors are only typical ones. On 919 calculated states, most of them outside that fit, it misses the free energy's thermal part by 12% on average (about 13-fold in a rate at 280 °C), and by far more with bulky ligands, so it's shifted to match a like calculated state where there is one. Every site is taken to cover 0.2 nm², to match the calculated one, to ignore its neighbours and to trap each molecule that strikes it while it's empty. Desorption follows from that by detailed balance. “At once” marks a constant over kT/h, about 10¹³ s⁻¹, where this theory fails and no spread is given. A reaction's rate is how fast an unreacted site is converted for good, if that were its only reaction. A product can fall back until its by-product leaves, or until a further step uses it up, which is assumed to take a second. Only the time that a site spends unreacted is counted, so a rate can exceed that step's. A reaction with no barrier, whose product lies below the bound molecule, is taken straight from the gas, with no wait as that molecule, so its rate is an upper limit. An H atom that splits off an arriving molecule on a metal is assumed not to return. The rate includes the wait for a molecule, so it can't exceed the collisions, and methods that all reach that limit may still differ on the barrier. Tunnelling, other conformers and a weakly bound molecule's free gliding are left out, so the spread isn't the whole error. These are single steps on an ideal face, and not rates of growth.", "celsius": [250, 400, 550], "pressures_Pa": {"inhibitor": 100}}, "surfaces": {"W(110)": {"is": "bare W(110)", "work_function_eV": {"r²SCAN+rVV10": 4.99}}, "Si₃N₄": {"is": "amorphous Si₃N₄ with 4.3 NH₂ and 4.3 NH per nm²", "note": "This is one patch of 1.2 nm² of one glass, whose sites differ from each other and from other patches'. Its top has tetrahedra that share an edge, which may be unusually reactive.", "slab's_band_edges_from_the_vacuum_eV": {"r²SCAN+rVV10": {"highest_filled": -4.53, "lowest_empty": -0.76}, "HSE06-D3(BJ)": {"highest_filled": -5.15, "lowest_empty": -0.75}}}}, "precursor_on_the_clean_surfaces": {"W(110)": {"cell": "1.13 nm², 64 atoms before the gas, 3×3 k-points and 510 eV", "doubts": ["Some of these results are doubtful; see the notes after them."], "whole_molecule": {"held_by": "4 bonds between its Mo and the face's W and 6 bonds between its Cl and the face's W", "shortest_distances_Å": {"its Mo to the face's W": 2.74, "its Cl to the face's W": 2.42}, "its_most_stretched_bond": "Mo–Cl, by 18%", "bader_charge_of_the_bound_molecule_e": -1.73, "binding_energy_eV": {"r²SCAN+rVV10": -6.79, "rev-vdW-DF2": -6.19, "optB88-vdW": -6.05, "spread": "0.74 eV (11%)"}, "vibrations": "calculated", "desorption": {"log10_prefactor_per_second_at_400_C": 18.0, "log10_rate_constant_per_second": {"r²SCAN+rVV10": [-46.1, -31.8, -22.7], "rev-vdW-DF2": [-40.3, -27.3, -19.1], "optB88-vdW": [-39.0, -26.3, -18.2], "spread": [7.1, 5.5, 4.5]}}}, "fastest_reaction_by_r²SCAN+rVV10_at_400_C": {"equation": "MoCl₅ → MoCl₄* + Cl*", "doubts": ["Some of these results are doubtful; see the notes after them."], "sort": "scission of its Mo–Cl bond", "lengths_at_its_top_Å": {"Mo–Cl, parting": 2.69}, "bader_charge_of_the_gas's_atoms_at_its_end_e": -1.92, "vibrations": "calculated", "log10_prefactor_per_second_at_400_C": 12.5, "notes_on_the_results": {"doubts": ["By r²SCAN+rVV10 at 400 °C its product mostly falls back, so its rate rests on the assumed further step, and would be higher if that is quicker, as when its parts move apart on the metal or one of them desorbs."]}}, "notes_on_the_results": {"doubts": ["The search for poses also met a reacted state (MoCl₅ → MoCl₃* + Cl* + Cl*) at about -7.4 eV in r²SCAN+rVV10, below the bound molecule and every product on the surface that is given. No path to it is given, so the molecule may be held more firmly than these values and rates suggest."]}}, "Si₃N₄": {"cell": "1.16 nm², 105 atoms before the gas, 1×1 k-points and 510 eV", "doubts": ["Some of these results are doubtful; see the notes after them."], "whole_molecule": {"held_by": "1 bond between its Mo and the face's N and 2 hydrogen bonds between its Cl and the face's H", "shortest_distances_Å": {"its Mo to the face's N": 1.88, "its Cl to the face's H": 2.08}, "its_most_stretched_bond": "Mo–Cl, by 10%", "bader_charge_of_the_bound_molecule_e": -0.68, "binding_energy_eV": {"r²SCAN+rVV10": -2.49, "rev-vdW-DF2": -2.27, "optB88-vdW": -2.47, "HSE06-D3(BJ)": -2.83, "spread": "0.56 eV (22%)"}, "vibrations": "calculated", "desorption": {"log10_prefactor_per_second_at_400_C": 18.3, "log10_rate_constant_per_second": {"r²SCAN+rVV10": [-4.3, 0.8, 3.9], "rev-vdW-DF2": [-2.2, 2.4, 5.2], "optB88-vdW": [-4.1, 0.9, 4.1], "HSE06-D3(BJ)": [-7.5, -1.8]}}}, "fastest_reaction_by_r²SCAN+rVV10_at_400_C": {"equation": "N–H* + MoCl₅ → N–MoCl₄* + HCl", "sort": "exchange of its Cl with the face's N–H", "lengths_at_its_top_Å": {"N–H, parting": 3.25, "Mo–Cl, parting": 3.53, "Mo–N, forming": 1.92}, "vibrations": "calculated", "log10_prefactor_per_second_at_400_C": 12.4, "notes_on_the_results": {"doubts": ["At its path's end the HCl has given its proton to another atom, so its desorption energy includes its forming again."]}}, "other_reactions": [{"equation": "MoCl₅ → MoCl₅*, with new covalent bonds", "notes_on_the_results": {"doubts": ["At 400 °C its product mostly falls back."]}}], "notes_on_the_results": {"doubts": ["One of the face's protons moved to, or well towards, another atom under the bound molecule. The binding includes that, and no barrier to it was searched for."]}}}, "inhibitor_on_the_clean_surfaces": {"W(110)": {"cell": "1.13 nm², 64 atoms before the gas, 3×3 k-points and 540 eV", "whole_molecule": {"held_by": "9 bonds between its C and the face's W and 1 bond between its O and the face's W", "shortest_distances_Å": {"its C to the face's W": 2.18, "its O to the face's W": 2.35}, "its_most_stretched_bond": "C–C, by 6%", "bader_charge_of_the_bound_molecule_e": -1.19, "binding_energy_eV": {"r²SCAN+rVV10": -3.15, "rev-vdW-DF2": -2.67, "optB88-vdW": -2.39, "spread": "0.76 eV (24%)"}, "vibrations": "calculated", "desorption": {"log10_prefactor_per_second_at_400_C": 18.6, "log10_rate_constant_per_second": {"r²SCAN+rVV10": [-11.7, -4.9, -0.7], "rev-vdW-DF2": [-7.1, 2.2], "optB88-vdW": [-4.4, 0.7, 3.9]}}}, "fastest_reaction_by_r²SCAN+rVV10_at_400_C": {"equation": "phenol → OPh* + H*, by O–H scission", "sort": "scission of its O–H bond", "lengths_at_its_top_Å": {"O–H, parting": 1.22}, "bader_charge_of_the_gas's_atoms_at_its_end_e": -1.88, "barrier_eV": {"r²SCAN+rVV10": 0.33, "rev-vdW-DF2": 0.31, "optB88-vdW": 0.33, "spread": "0.02 eV (6%)"}, "top_eV": {"r²SCAN+rVV10": -2.82, "rev-vdW-DF2": -2.36, "optB88-vdW": -2.06, "spread": "0.76 eV (27%)"}, "vibrations": "calculated", "log10_prefactor_per_second_at_400_C": 13.1}, "log10_rate_of_the_fastest_reaction_per_site_per_second": {"r²SCAN+rVV10": [5.4, 5.3, 5.3], "rev-vdW-DF2": [5.4, 5.3, 5.3], "optB88-vdW": [5.4, 5.3, 5.3], "spread": [0.0, 0.0, 0.0]}, "other_reactions": [{"equation": "phenol → C₆H₅O* + H*, by C–H scission"}]}, "Si₃N₄": {"cell": "1.16 nm², 105 atoms before the gas, 1×1 k-points and 540 eV", "whole_molecule": {"held_by": "1 hydrogen bond between its H and the face's N and 1 hydrogen bond between its O and the face's H", "shortest_distances_Å": {"its H to the face's N": 1.67, "its O to the face's H": 2.2}, "its_most_stretched_bond": "O–H, by 5%", "bader_charge_of_the_bound_molecule_e": -0.07, "binding_energy_eV": {"r²SCAN+rVV10": -1.11, "rev-vdW-DF2": -1.01, "optB88-vdW": -1.17, "HSE06-D3(BJ)": -1.19, "ωB97M-V": -1.09, "spread": "0.18 eV (16%)"}, "vibrations": "calculated", "desorption": {"log10_prefactor_per_second_at_400_C": 17.6, "log10_rate_constant_per_second": {"r²SCAN+rVV10": [8.0, 10.2, 11.5], "rev-vdW-DF2": [8.9, 10.9, 12.1], "optB88-vdW": [7.5, 9.7, 11.2], "HSE06-D3(BJ)": [7.3, 9.6, 11.0], "ωB97M-V": [8.2, 10.3, 11.6], "spread": [1.1]}}}, "fastest_reaction_by_r²SCAN+rVV10_at_400_C": {"equation": "NH₂* + phenol → OPh* + NH₃", "sort": "condensation of its O–H with the face's N–H group", "lengths_at_its_top_Å": {"O–H, parting": 1.81, "H–N, forming": 1.03, "Si–O, forming": 2.37}, "barrier_eV": {"r²SCAN+rVV10": 1.25, "rev-vdW-DF2": 1.13, "optB88-vdW": 1.16, "HSE06-D3(BJ)": 1.25, "ωB97M-V": 1.29, "spread": "0.16 eV (13%)"}, "top_eV": {"r²SCAN+rVV10": 0.14, "rev-vdW-DF2": 0.12, "optB88-vdW": 0.0, "HSE06-D3(BJ)": 0.07, "ωB97M-V": 0.19, "spread": "0.19 eV (136%)"}, "reaction_energy_with_the_by_product_in_the_gas_eV": {"r²SCAN+rVV10": -0.73, "rev-vdW-DF2": -0.69, "optB88-vdW": -0.79, "HSE06-D3(BJ)": -0.76, "ωB97M-V": -0.78, "spread": "0.10 eV (14%)"}, "desorption_barrier_of_the_by_product_eV": {"r²SCAN+rVV10": 0.51, "rev-vdW-DF2": 0.48, "optB88-vdW": 0.54, "HSE06-D3(BJ)": 0.54, "ωB97M-V": 0.51, "spread": "0.06 eV (12%)"}, "vibrations": "calculated and estimated", "log10_prefactor_per_second_at_400_C": 12.4}, "log10_rate_of_the_fastest_reaction_per_site_per_second": {"r²SCAN+rVV10": [-1.8], "rev-vdW-DF2": [-1.8, -1.7], "optB88-vdW": [-0.8, -0.8, -0.6], "HSE06-D3(BJ)": [-1.1], "ωB97M-V": [-2.3, -2.2, -1.8]}, "other_reactions": [{"equation": "phenol → OPh* + H*, by O–H scission, opening one of the face's Si–N bonds", "notes_on_the_results": {"doubts": ["At 400 °C its product mostly falls back."]}}]}}, "inhibitor_layers": {"W(110)": {"form": "a layer of C₆H₅O from phenol, held by O–W and C–W bonds (phenol → C₆H₅O* + ½ H₂)", "molecules_in_the_cell": 4, "molecules_per_nm2": 2.7, "height_Å": 3.5, "bonds_to_the_face": {"O–W": {"for_each_molecule": 1.2, "mean_Å": 2.1}, "C–W": {"for_each_molecule": 6.8, "mean_Å": 2.42}}, "share_of_the_face_hidden_from_above": 0.88, "widest_opening_from_above_Å": 2.3, "widest_opening_with_one_missing_Å": 3.4, "energy_of_adding_the_first_eV": {"r²SCAN+rVV10": -3.42, "rev-vdW-DF2": -3.08, "optB88-vdW": -2.92, "spread": "0.50 eV (15%)"}}, "Si₃N₄": {"form": "a layer of C₆H₅O and H from phenol, held by O–Si bonds, in which each molecule has opened one of the face's own bonds (phenol → C₆H₅O* + H*)", "doubts": ["Some of these results are doubtful; see the notes after them."], "molecules_in_the_cell": 2, "molecules_per_nm2": 1.7, "height_Å": 4.6, "bonds_to_the_face": {"O–Si": {"for_each_molecule": 1.0, "mean_Å": 1.67}}, "share_of_the_face_hidden_from_above": 0.52, "widest_opening_from_above_Å": 4.8, "widest_opening_with_one_missing_Å": 8.1, "face's_protons_left_in_the_cell": {"N–H": 17}, "energy_of_adding_the_first_eV": {"r²SCAN+rVV10": -1.89, "rev-vdW-DF2": -1.61, "optB88-vdW": -1.81, "HSE06-D3(BJ)": -1.89, "ωB97M-V": -1.92, "spread": "0.31 eV (16%)"}, "notes_on_the_results": {"doubts": ["Its first molecule's energy is -1.89 eV in r²SCAN+rVV10, where the separate calculation of its reactions on the clean face gave -1.45, at another site or in another pose or cell."]}}}, "precursor_on_a_full_layer": {"W(110)": {"cell": "1.48 nm², with 132 atoms in the slab and its layer, 2×2 k-points and a cutoff of 540 eV", "whole_molecule": {"held_by": "bonding of its Cl to the face's W", "shortest_distances_Å": {"its Cl to the face's W": 2.66}, "height_of_its_Mo_above_the_undisturbed_layer's_highest_heavy_atom_Å": 0.2, "bader_charge_of_the_bound_molecule_e": -1.08, "binding_energy_eV": {"r²SCAN+rVV10": -2.15, "rev-vdW-DF2": -1.66, "optB88-vdW": -1.89, "spread": "0.49 eV (23%)"}, "vibrations": "estimated", "desorption": {"log10_prefactor_per_second_at_400_C": 18.7, "log10_rate_constant_per_second": {"r²SCAN+rVV10": [6.0], "rev-vdW-DF2": [3.4, 6.8, 9.0], "optB88-vdW": [1.2, 5.1, 7.6]}}}, "fastest_reaction_by_r²SCAN+rVV10_at_400_C": {"equation": "[C₆H₅O]* + MoCl₅ → Cl* + [C₆H₅O]MoCl₄*, where the inhibitor's group is in square brackets", "sort": "an attack at the O that anchors the inhibitor, with a ligand going to the face's W", "lengths_at_its_top_Å": {"Mo–Cl, parting": 2.62, "Mo–O, forming": 2.83}, "barrier_eV": "Its top lies below the bound state that is given.", "top_eV": {"r²SCAN+rVV10": -2.22, "rev-vdW-DF2": -1.64, "optB88-vdW": -1.97, "spread": "0.58 eV (26%)"}, "reaction_energy_eV": {"r²SCAN+rVV10": -3.68, "rev-vdW-DF2": -3.1, "optB88-vdW": -3.38, "spread": "0.58 eV (16%)"}, "vibrations": "estimated"}, "log10_rate_of_the_fastest_reaction_per_site_per_second": {"r²SCAN+rVV10": [4.1, 4.1, 4.0], "rev-vdW-DF2": [4.1, 4.1, 3.9], "optB88-vdW": [4.1, 4.1, 4.0], "spread": [0.0, 0.0, 0.1]}, "other_reactions": [{"equation": "MoCl₅ → MoCl₄* + Cl*, where the product has changes beyond this equation (1 more Cl parted from the Mo)", "doubts": ["Some of these results are doubtful; see the notes after them."], "r²SCAN+rVV10": {"reaction_energy_eV": -2.16}, "notes_on_the_results": {"doubts": ["At 400 °C its product mostly falls back.", "Its own way in had a hump, which isn't counted, since in the learned potential another pose gets to the face more easily. No path between the two was searched.", "The search moved inhibitors by up to 3.2 Å across the face, and the energies include that. No barrier to those moves was calculated, so the layer may block more than this shows.", "Other bonds changed too, or an inhibitor was pushed up, and the energies include that."]}}, {"equation": "MoCl₅ → its products* (Mo–Cl parted)", "doubts": ["Some of these results are doubtful; see the notes after them."], "r²SCAN+rVV10": {"reaction_energy_eV": -2.54}, "notes_on_the_results": {"doubts": ["No barrier was found.", "That nothing hinders its way from the gas is the learned potential's finding alone.", "Its product is a neutral MoCl₄ with no bond to the face or the layer, which could desorb. That wasn't calculated, so its rate isn't that of anything's staying, and leaves out any escape before that product falls back."]}}]}, "Si₃N₄": {"note": "These take the layer as given, though r²SCAN+rVV10 doesn't show it to stay at 400 or 550 °C.", "cell": "1.16 nm², with 131 atoms in the slab and its layer, 1×1 k-points and a cutoff of 540 eV", "not_searched": ["The clean face's reaction MoCl₅ → MoCl₅*, with new covalent bonds wasn't searched here."], "whole_molecule": {"held_by": "bonding of its Mo to the face's N and hydrogen bonding of its Cl to the face's H", "shortest_distances_Å": {"its Cl to the face's H": 2.43, "its Mo to the face's N": 2.33}, "height_of_its_Mo_above_the_undisturbed_layer's_highest_heavy_atom_Å": -2.0, "bader_charge_of_the_bound_molecule_e": -0.31, "binding_energy_eV": {"r²SCAN+rVV10": -1.58, "optB88-vdW": -1.7, "HSE06-D3(BJ)": -1.73}, "vibrations": "estimated", "desorption": {"log10_prefactor_per_second_at_400_C": 19.2, "log10_rate_constant_per_second": {"r²SCAN+rVV10": [4.2, 7.5, 9.7], "rev-vdW-DF2": [5.9, 8.9, 10.8], "optB88-vdW": [3.0, 6.7, 8.9], "HSE06-D3(BJ)": [2.7, 6.4, 8.7], "spread": [2.5, 2.1]}}}, "fastest_reaction_by_r²SCAN+rVV10_at_400_C": {"equation": "N–H* + MoCl₅ → N–MoCl₄* + HCl", "sort": "exchange of its Cl with the face's N–H", "lengths_at_its_top_Å": {"N–H, parting": 1.74, "Mo–Cl, parting": 3.83, "Mo–N, forming": 2.0}, "barrier_eV": {"r²SCAN+rVV10": 1.02, "rev-vdW-DF2": 0.96, "optB88-vdW": 1.01}, "top_eV": {"r²SCAN+rVV10": -0.56, "rev-vdW-DF2": -0.44, "optB88-vdW": -0.68, "HSE06-D3(BJ)": -0.89, "spread": "0.45 eV (80%)"}, "reaction_energy_with_the_by_product_in_the_gas_eV": {"r²SCAN+rVV10": -0.55, "rev-vdW-DF2": -0.46, "optB88-vdW": -0.64, "HSE06-D3(BJ)": -0.88, "spread": "0.42 eV (76%)"}, "desorption_barrier_of_the_by_product_eV": {"r²SCAN+rVV10": 0.47, "rev-vdW-DF2": 0.44, "optB88-vdW": 0.51, "HSE06-D3(BJ)": 0.48, "spread": "0.07 eV (15%)"}, "vibrations": "calculated and from the clean face and estimated", "log10_prefactor_per_second_at_400_C": 13.2}, "log10_rate_of_the_fastest_reaction_per_site_per_second": {"r²SCAN+rVV10": [3.0, 2.0], "rev-vdW-DF2": [2.1, 1.2, 0.6], "optB88-vdW": [3.3, 3.0, 2.1], "HSE06-D3(BJ)": [4.1, 4.0, 3.3]}}}, "precursor_on_a_layer_with_one_molecule_missing": {"W(110)": {"cell": "1.48 nm², with 120 atoms in the slab and its layer, 2×2 k-points and a cutoff of 540 eV", "not_searched": ["No further reaction was searched, since in the learned potential the precursor reacts freely with the face itself."], "whole_molecule": {"held_by": "bonding of its Mo to the face's W and bonding of its Cl to the face's W", "shortest_distances_Å": {"its Cl to the face's W": 2.41, "its Mo to the face's W": 2.75}, "height_of_its_Mo_above_the_undisturbed_layer's_highest_heavy_atom_Å": 0.3, "bader_charge_of_the_bound_molecule_e": -1.63, "binding_energy_eV": {"r²SCAN+rVV10": -4.59, "rev-vdW-DF2": -4.12, "optB88-vdW": -4.05, "spread": "0.54 eV (12%)"}, "vibrations": "estimated", "desorption": {"log10_prefactor_per_second_at_400_C": 18.7, "log10_rate_constant_per_second": {"r²SCAN+rVV10": [-24.8, -15.1, -9.0], "rev-vdW-DF2": [-20.3, -11.6, -6.1], "optB88-vdW": [-19.6, -11.1, -5.7], "spread": [5.2, 4.0, 3.3]}}}, "fastest_reaction_by_r²SCAN+rVV10_at_400_C": {"equation": "MoCl₅ → its products* (Mo–Cl parted)", "doubts": ["Some of these results are doubtful; see the notes after them."], "sort": "the reaction of a pose as DFT relaxed it", "reaction_energy_eV": {"r²SCAN+rVV10": -4.79, "rev-vdW-DF2": -4.36, "optB88-vdW": -4.25, "spread": "0.54 eV (11%)"}, "vibrations": "estimated", "notes_on_the_results": {"doubts": ["No barrier was found on the path to its product, so its rate is an upper limit.", "That nothing hinders its way from the gas is the learned potential's finding alone."]}}, "log10_rate_of_the_fastest_reaction_per_site_per_second": {"r²SCAN+rVV10": [4.1, 4.1, 4.0], "rev-vdW-DF2": [4.1, 4.1, 4.0], "optB88-vdW": [4.1, 4.1, 4.0], "spread": [0.0, 0.0, 0.0]}, "other_reactions": [{"equation": "MoCl₅ → MoCl₄* + Cl*", "r²SCAN+rVV10": {"reaction_energy_eV": -5.34}}]}, "Si₃N₄": {"note": "These take the layer as given, though r²SCAN+rVV10 doesn't show it to stay at 400 or 550 °C.", "cell": "1.16 nm², with 118 atoms in the slab and its layer, 1×1 k-points and a cutoff of 540 eV", "not_searched": ["The clean face's reaction MoCl₅ → MoCl₅*, with new covalent bonds wasn't searched here."], "whole_molecule": {"held_by": "bonding of its Mo to the face's N and hydrogen bonding of its Cl to the face's H", "shortest_distances_Å": {"its Cl to the face's H": 2.35, "its Mo to the face's N": 2.33}, "height_of_its_Mo_above_the_undisturbed_layer's_highest_heavy_atom_Å": -2.4, "bader_charge_of_the_bound_molecule_e": -0.4, "binding_energy_eV": {"r²SCAN+rVV10": -1.56, "rev-vdW-DF2": -1.41, "optB88-vdW": -1.7, "HSE06-D3(BJ)": -1.74, "spread": "0.33 eV (21%)"}, "vibrations": "estimated", "desorption": {"log10_prefactor_per_second_at_400_C": 19.2, "log10_rate_constant_per_second": {"r²SCAN+rVV10": [4.8, 8.0, 10.1], "rev-vdW-DF2": [6.3, 9.2, 11.0], "optB88-vdW": [3.5, 7.0, 9.3], "HSE06-D3(BJ)": [3.1, 6.7, 9.0], "spread": [2.5, 2.0]}}}, "fastest_reaction_by_r²SCAN+rVV10_at_400_C": {"equation": "N–H* + MoCl₅ → N–MoCl₄* + HCl", "sort": "exchange of its Cl with the face's N–H", "lengths_at_its_top_Å": {"N–H, parting": 1.05, "Mo–Cl, parting": 3.14, "Mo–N, forming": 2.19}, "barrier_eV": {"r²SCAN+rVV10": 0.63, "rev-vdW-DF2": 0.6, "optB88-vdW": 0.64, "HSE06-D3(BJ)": 0.57, "spread": "0.07 eV (11%)"}, "top_eV": {"r²SCAN+rVV10": -0.93, "rev-vdW-DF2": -0.81, "optB88-vdW": -1.06, "HSE06-D3(BJ)": -1.18, "spread": "0.37 eV (40%)"}, "reaction_energy_with_the_by_product_in_the_gas_eV": {"r²SCAN+rVV10": -0.92, "rev-vdW-DF2": -0.82, "optB88-vdW": -1.01, "HSE06-D3(BJ)": -1.26, "spread": "0.44 eV (48%)"}, "desorption_barrier_of_the_by_product_eV": {"r²SCAN+rVV10": 0.35, "rev-vdW-DF2": 0.27, "optB88-vdW": 0.35, "HSE06-D3(BJ)": 0.34, "spread": "0.08 eV (23%)"}, "vibrations": "calculated and from the clean face and estimated", "log10_prefactor_per_second_at_400_C": 13.2}, "log10_rate_of_the_fastest_reaction_per_site_per_second": {"r²SCAN+rVV10": [4.1, 3.8, 2.9], "rev-vdW-DF2": [4.0, 3.1, 2.2], "optB88-vdW": [4.1, 4.0, 3.6], "HSE06-D3(BJ)": [4.1, 4.1, 3.9], "spread": [0.1, 1.0, 1.7]}}}, "comparison": {"about": "These are calculated steps on ideal slabs, and no forecast of whether or where a film grows, even where the methods agree. A rule that we built on such steps called 22 of 50 published cases of selective deposition rightly (44%), where always saying “no selectivity” gets 25. What follows comes from the same states as the rates above. The precursor's uptake is how often an empty site gains it for at least a second. Where the bound molecule stays that long, every collision is assumed to count, less any that a calculated saddle before that state turns back. Otherwise it's the collisions times the chance of its likeliest reaction that leaves its central atom there. It has a range where a product can fall back or carry that atom off, or where the whole molecule, if it ignored its neighbours, would fill most sites but leaves within a second, as the further step that uses that state up takes a second or no time. Where r²SCAN+rVV10 has a by-product leave within that second, its calculated exit is the further step, and gives no range. By our own criterion the inhibitor stays where a lone molecule takes the layer's form within 100 s at 100 Pa, and then can't return to the gas within a second. A form that loses an H to a metal, or an acidic one to a bare metallic nitride's N or a metal's adsorbed O (whose hop to the metal is assumed), stays instead unless it's over 0.2 eV uphill in free energy, with that H adsorbed or gone as H₂ at 0.1 Pa, and always where we lack the H's energy. The layer is then taken to be complete, unless heat removes one of its molecules, or takes one over the top of a scission on a metal (other than a β hydrogen's), within a second, which may only thin it, and the precursor then has no rate. Nor has it where a form that wouldn't last crosses such a top, or loses one of two fragments other than H, sooner than it returns to the gas. Otherwise, where no form stays the surface is taken to be clean, though a few molecules may still break there, and where only another form does, whose layer wasn't calculated, the precursor has no rate. A layer is full by our own cut-off on what a further molecule gains, and a missing molecule's site is as it was before the inhibitor came. Further bonds, cross-links and reactions of a molecule's leftover ligands are left out, and only a few sorts of loss were searched. A form that has given off a by-product is assumed not to return, though on a hydroxylated oxide it might, by taking a neighbouring OH's proton.", "the_inhibitor's_fate": {"W(110)": {"note": "These leave out its decomposition, which has no calculated rate.", "r²SCAN+rVV10": ["stays unless it decomposes", "stays unless it decomposes", "stays unless it decomposes"], "rev-vdW-DF2": ["stays unless it decomposes", "stays unless it decomposes", "stays unless it decomposes"], "optB88-vdW": ["stays unless it decomposes", "stays unless it decomposes", "stays unless it decomposes"]}, "Si₃N₄": {"note": "These leave out its decomposition, which has no calculated rate.", "r²SCAN+rVV10": ["stays", "stays in another form", "stays in another form"], "rev-vdW-DF2": ["stays", "stays in another form", "stays in another form"], "optB88-vdW": ["stays", "stays in another form", "stays in another form"], "HSE06-D3(BJ)": ["stays", "stays in another form", "stays in another form"], "ωB97M-V": ["reacts too slowly to stay", "has no known fate (its layer's energies and a lone molecule's disagree)", "stays in another form"]}}, "log10_of_the_precursor's_uptake_on_W(110)_over_that_on_Si₃N₄": {"without the inhibitor": {"r²SCAN+rVV10": [0.0, 0.1, 0.5], "rev-vdW-DF2": [0.0, 0.5, "0.4 to 1.4"], "optB88-vdW": [0.0, 0.0]}}, "at_400_C": {"the inhibitor": "By r²SCAN+rVV10, on W(110) the inhibitor stays unless it decomposes, and on Si₃N₄ it stays in another form. On W(110) one more molecule would still lower the free energy, by about 0.3 eV, so a real layer may be denser, and may block better. On W(110) no rate is given for the layer's loss by heat or H₂. By ωB97M-V, on Si₃N₄ it has no known fate (its layer's energies and a lone molecule's disagree).", "without the inhibitor": "By r²SCAN+rVV10, on W(110) the precursor binds by 6.8 eV and stays, and is assumed to be taken up at every collision, which is an upper limit, as any barrier on its way in is left out. On Si₃N₄ the precursor is taken up by reacting (N–H* + MoCl₅ → N–MoCl₄* + HCl), at about 10^4 s⁻¹. On Si₃N₄ that uptake is an empty site's, but most sites hold the whole molecule, and so react at about 10^2 s⁻¹. Its calculated uptake is within tenfold on the two by all 3 methods. It's over 1 s⁻¹ on both by all 3 methods."}}, "run_times": {"about": "Measured hours of all the calculations that this pair draws on, most of which other records share. A card is a GPU.", "programs": ["dft", "dft", "PET-MAD-S 1.6.0", "simple-dftd3 1.7"], "r²SCAN+rVV10": {"core_hours": 998.58}, "rev-vdW-DF2": {"core_hours": 119.74}, "optB88-vdW": {"core_hours": 103.14}, "HSE06-D3(BJ)": {"core_hours": 35.31, "card_hours": 0.07}, "ωB97M-V": {"core_hours": 52.68, "card_hours": 0.01}, "searches, and other runs": {"core_hours": 339.47, "card_hours": 0.26}}}